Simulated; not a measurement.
{"material": "amorphous Ga₀.₉Ti₀.₁O₁.₅₅ on GaN", "family": "amorphous insulators on GaN and silicon carbide", "design": {"channel": "GaN", "host": "Ga", "guest": "Ti", "share": 0.1, "nitrogen": 0}, "what": "one cell of amorphous Ga₀.₉Ti₀.₁O₁.₅₅", "formula": "Ga42Ti5O73", "method": "Quenched from the melt with the learned potential PET-MAD, which also gave the vibrations, and relaxed with its cell in r²SCAN (our DFT code). The gap with vibrations is from one snapshot, so its difference from the gap at rest is noisy. A gap is at Γ. It passes over one filled level for every 20 anions, and up to as many empty ones that are spread over fewer than ten atoms. The optical permittivity is from r²SCAN in VASP.", "check_against_measurements": {"summary": "Barriers for holes were compared with 18 photoemission values from three groups, mostly of simple oxides on GaN. A change of insulator within one group's values was 0.63 eV off, against 1.03 eV for predicting no change, but among the metal oxides alone it was hardly better than predicting no change. Barriers for electrons failed the same check (1.6 eV off, no better than no change), and oxynitrides, the interface's own dipole and the other properties are unchecked.", "properties": {"barrier for holes": {"bar": "missed, with an error in a change of 0.63 eV, where 0.5 was allowed and predicting no change gives 1.03", "least_change_taken_as_resolved": "0.65 eV"}}, "failed": {"barrier for electrons": "an error in a change of 1.63 eV, against a bar of 0.50 and 1.60 for predicting no change"}}, "known_limit": "Against 12 measured cases on GaN and SiC, ten of this method's conduction edges were within about 0.8 eV, as often high as low. MgO's was about 3 eV too low, and that of an oxide of Al and Ti 1.5 eV too high. So a change in the barrier for electrons between insulators was no better than predicting none.", "caveats": ["By our own rule, a cell is partly crystallised if its cations' strongest Bragg peak is over half a perfect crystal's. Glassy ones have 0.15 to 0.4 of it, and some lie between.", "The hybrid's gaps of these glasses can miss those of real films by about 2 eV either way. Silica's is 9.9 eV against a measured 8.9 (Afanas'ev and Stesmans, 2000), and MgO's barriers on GaN are 2.3 eV for holes and 0.1 for electrons, against a measured 1.2 and 2.8 (Supardan and colleagues, 2019)."], "quench_ps": 15.0, "partly_crystallised": false, "density_g_cm3": 4.756, "optical_permittivity_zz": 3.554, "gap_ev": {"r2scan": 2.854, "hse06": 4.009, "dielectric_dependent_pbe0": 5.066, "dielectric_dependent_pbe0_with_vibrations": 4.69}, "cations": {"Ga": {"anions_around": 4.452, "median_bond_angstrom": 1.88}, "Ti": {"anions_around": 5.4, "median_bond_angstrom": 1.918}}, "largest_force_left_ev_angstrom": 0.033, "structure_from_learned_potential": {"lattice_angstrom": [[11.51, 0.0, 0.0], [0.0, 11.51, 0.0], [0.0, 0.0, 11.51]], "sites_fractional": [["O", 0.197, 0.7822, 0.9338], ["Ga", 0.4041, 0.7327, 0.4571], ["O", 0.1644, 0.9476, 0.3204], ["O", 0.7294, 0.8927, 0.4606], ["Ga", 0.4775, 0.9608, 0.9349], ["O", 0.6999, 0.1945, 0.0674], ["Ga", 0.3012, 0.3645, 0.5349], ["O", 0.1999, 0.4241, 0.425], ["O", 0.5859, 0.4198, 0.4693], ["Ga", 0.0767, 0.4747, 0.1379], ["O", 0.4668, 0.5417, 0.2372], ["O", 0.9888, 0.8849, 0.0185], ["O", 0.5048, 0.9658, 0.7232], ["Ti", 0.8682, 0.8607, 0.1282], ["O", 0.9047, 0.805, 0.7682], ["O", 0.9107, 0.8428, 0.2768], ["O", 0.1399, 0.4007, 0.01], ["O", 0.971, 0.2323, 0.7158], ["Ga", 0.6742, 0.0499, 0.4608], ["Ga", 0.2456, 0.4437, 0.9038], ["O", 0.9486, 0.2314, 0.9819], ["O", 0.5873, 0.079, 0.8975], ["O", 0.2946, 0.6994, 0.3387], ["O", 0.7445, 0.298, 0.8168], ["O", 0.0224, 0.2489, 0.443], ["Ga", 0.87, 0.5886, 0.9988], ["Ga", 0.5976, 0.6342, 0.1835], ["O", 0.4243, 0.8729, 0.3341], ["Ga", 0.3329, 0.4905, 0.1634], ["Ga", 0.3221, 0.5912, 0.6823], ["O", 0.3497, 0.5261, 0.0017], ["Ga", 0.2265, 0.0608, 0.215], ["O", 0.0082, 0.6036, 0.9254], ["Ga", 0.881, 0.9267, 0.4063], ["Ga", 0.0047, 0.1456, 0.8493], ["O", 0.437, 0.6601, 0.7727], ["O", 0.0538, 0.3234, 0.1978], ["Ga", 0.4715, 0.5913, 0.9182], ["O", 0.3021, 0.3422, 0.2026], ["Ga", 0.6724, 0.7559, 0.4014], ["O", 0.8523, 0.0841, 0.4258], ["O", 0.7852, 0.4454, 0.9762], ["O", 0.6301, 0.0502, 0.2929], ["Ga", 0.7983, 0.2825, 0.9749], ["O", 0.7185, 0.5286, 0.6757], ["Ga", 0.5623, 0.4305, 0.3116], ["O", 0.6712, 0.7613, 0.674], ["Ga", 0.6808, 0.7546, 0.9596], ["O", 0.5705, 0.6492, 0.0274], ["Ga", 0.7123, 0.4659, 0.8278], ["Ga", 0.0674, 0.2162, 0.5909], ["O", 0.4467, 0.822, 0.5825], ["O", 0.3419, 0.3242, 0.845], ["O", 0.0567, 0.6411, 0.4473], ["O", 0.8659, 0.0645, 0.8379], ["Ga", 0.2778, 0.8391, 0.2725], ["Ga", 0.9134, 0.5667, 0.4747], ["O", 0.9039, 0.4377, 0.3866], ["O", 0.5464, 0.8189, 0.8839], ["O", 0.4039, 0.2825, 0.4457], ["O", 0.2925, 0.6293, 0.5342], ["O", 0.6762, 0.2129, 0.4313], ["Ga", 0.0397, 0.7406, 0.5815], ["Ga", 0.8328, 0.4452, 0.2434], ["O", 0.7193, 0.0971, 0.641], ["O", 0.5121, 0.0744, 0.5118], ["O", 0.0856, 0.0588, 0.5961], ["Ga", 0.5055, 0.9705, 0.234], ["Ti", 0.1885, 0.9265, 0.9848], ["O", 0.0853, 0.9831, 0.8381], ["Ga", 0.6487, 0.5496, 0.5347], ["Ga", 0.1339, 0.3016, 0.3326], ["Ga", 0.383, 0.2327, 0.2863], ["O", 0.2069, 0.2833, 0.6366], ["O", 0.7674, 0.6317, 0.4522], ["O", 0.6331, 0.7697, 0.2504], ["O", 0.5527, 0.9534, 0.0803], ["O", 0.7946, 0.7135, 0.0772], ["O", 0.7614, 0.8952, 0.9442], ["O", 0.9282, 0.5267, 0.1453], ["Ga", 0.2608, 0.2021, 0.7742], ["Ga", 0.5455, 0.2477, 0.5149], ["O", 0.256, 0.9007, 0.1315], ["Ga", 0.8118, 0.2186, 0.6921], ["Ga", 0.6714, 0.195, 0.2321], ["O", 0.0018, 0.8733, 0.5009], ["O", 0.1362, 0.7769, 0.7033], ["O", 0.756, 0.6345, 0.867], ["Ti", 0.9115, 0.9168, 0.8743], ["O", 0.2249, 0.173, 0.3379], ["O", 0.3922, 0.4472, 0.6413], ["O", 0.5506, 0.6607, 0.46], ["O", 0.8246, 0.314, 0.5632], ["O", 0.3233, 0.9828, 0.9263], ["O", 0.3, 0.0657, 0.7068], ["O", 0.1478, 0.2089, 0.8817], ["O", 0.3895, 0.0867, 0.2169], ["Ga", 0.1948, 0.5842, 0.3904], ["Ga", 0.5972, 0.096, 0.74], ["Ga", 0.1311, 0.9727, 0.4699], ["Ga", 0.8058, 0.6822, 0.7177], ["O", 0.9303, 0.6281, 0.6259], ["O", 0.6859, 0.5076, 0.2377], ["O", 0.1428, 0.097, 0.0871], ["O", 0.5376, 0.2881, 0.2471], ["O", 0.7987, 0.9959, 0.1381], ["O", 0.5511, 0.461, 0.8553], ["O", 0.189, 0.554, 0.2163], ["Ga", 0.4701, 0.3662, 0.7583], ["Ga", 0.1104, 0.6865, 0.8424], ["O", 0.5287, 0.2415, 0.6809], ["O", 0.8023, 0.2876, 0.2629], ["Ga", 0.402, 0.9857, 0.5906], ["Ga", 0.1725, 0.9549, 0.7016], ["Ga", 0.6909, 0.0334, 0.0232], ["Ga", 0.0965, 0.2444, 0.0499], ["Ti", 0.8518, 0.2547, 0.4253], ["Ti", 0.5327, 0.8001, 0.72], ["O", 0.2542, 0.9154, 0.5543], ["O", 0.2095, 0.5556, 0.7926]]}, "structure_after_r2scan": {"lattice_angstrom": [[11.7, -0.073, 0.222], [-0.073, 11.297, 0.174], [0.222, 0.174, 11.459]], "sites_fractional": [["O", 0.199, 0.794, 0.9214], ["Ga", 0.4066, 0.7345, 0.4563], ["O", 0.164, 0.9283, 0.3149], ["O", 0.736, 0.8962, 0.4569], ["Ga", 0.4777, 0.9628, 0.9319], ["O", 0.699, 0.192, 0.0704], ["Ga", 0.312, 0.3646, 0.5389], ["O", 0.2144, 0.4217, 0.4297], ["O", 0.5865, 0.4173, 0.4696], ["Ga", 0.0727, 0.47, 0.1452], ["O", 0.4651, 0.5343, 0.2365], ["O", 0.9728, 0.8775, 0.0133], ["O", 0.4922, 0.9663, 0.7326], ["Ti", 0.8572, 0.8534, 0.1275], ["O", 0.8918, 0.8189, 0.7592], ["O", 0.8991, 0.8299, 0.2767], ["O", 0.1353, 0.4011, 0.0142], ["O", 0.9756, 0.2486, 0.7221], ["Ga", 0.6695, 0.0452, 0.4665], ["Ga", 0.2464, 0.4403, 0.9085], ["O", 0.9469, 0.2224, 0.9896], ["O", 0.5902, 0.0815, 0.8953], ["O", 0.307, 0.6835, 0.3323], ["O", 0.7495, 0.2942, 0.8179], ["O", 0.0306, 0.2726, 0.4494], ["Ga", 0.8687, 0.5888, 0.9931], ["Ga", 0.595, 0.6384, 0.183], ["O", 0.4175, 0.8694, 0.3399], ["Ga", 0.329, 0.4847, 0.1733], ["Ga", 0.3277, 0.5912, 0.6848], ["O", 0.3497, 0.515, 0.0091], ["Ga", 0.2283, 0.0516, 0.2167], ["O", 0.0004, 0.6109, 0.9098], ["Ga", 0.8891, 0.9305, 0.398], ["Ga", 0.0079, 0.1518, 0.8506], ["O", 0.4392, 0.653, 0.7786], ["O", 0.0584, 0.313, 0.206], ["Ga", 0.474, 0.581, 0.9241], ["O", 0.2978, 0.3294, 0.2247], ["Ga", 0.6766, 0.7612, 0.3949], ["O", 0.8738, 0.0914, 0.4043], ["O", 0.7876, 0.4442, 0.9731], ["O", 0.6231, 0.0468, 0.2975], ["Ga", 0.8011, 0.2798, 0.975], ["O", 0.7166, 0.5284, 0.6713], ["Ga", 0.5624, 0.4295, 0.3121], ["O", 0.6642, 0.7655, 0.6691], ["Ga", 0.6782, 0.7529, 0.9539], ["O", 0.5674, 0.6456, 0.0281], ["Ga", 0.7148, 0.4616, 0.825], ["Ga", 0.0713, 0.2324, 0.5959], ["O", 0.4378, 0.8201, 0.5897], ["O", 0.3443, 0.3231, 0.8477], ["O", 0.0609, 0.6438, 0.446], ["O", 0.8641, 0.0763, 0.8267], ["Ga", 0.2785, 0.8271, 0.2703], ["Ga", 0.9122, 0.5767, 0.4691], ["O", 0.8986, 0.4465, 0.3842], ["O", 0.545, 0.8182, 0.8847], ["O", 0.4071, 0.2722, 0.449], ["O", 0.2909, 0.634, 0.5394], ["O", 0.6813, 0.2077, 0.4276], ["Ga", 0.0392, 0.7525, 0.5723], ["Ga", 0.8276, 0.4533, 0.244], ["O", 0.7194, 0.0856, 0.639], ["O", 0.514, 0.0713, 0.5197], ["O", 0.0829, 0.0708, 0.5931], ["Ga", 0.5074, 0.9625, 0.2366], ["Ti", 0.1977, 0.935, 0.9853], ["O", 0.0785, 0.9918, 0.8377], ["Ga", 0.6477, 0.5503, 0.5328], ["Ga", 0.1505, 0.2978, 0.3335], ["Ga", 0.3984, 0.2249, 0.2911], ["O", 0.2123, 0.288, 0.6442], ["O", 0.7663, 0.6353, 0.4449], ["O", 0.6251, 0.7783, 0.2479], ["O", 0.5457, 0.9523, 0.08], ["O", 0.784, 0.7063, 0.075], ["O", 0.7553, 0.8989, 0.9413], ["O", 0.9293, 0.5276, 0.1395], ["Ga", 0.2618, 0.2007, 0.7806], ["Ga", 0.5514, 0.2471, 0.5144], ["O", 0.2662, 0.8891, 0.1242], ["Ga", 0.8199, 0.2004, 0.7012], ["Ga", 0.679, 0.193, 0.2379], ["O", 0.0076, 0.8887, 0.4917], ["O", 0.1264, 0.7864, 0.6975], ["O", 0.7534, 0.6362, 0.8613], ["Ti", 0.9058, 0.922, 0.8686], ["O", 0.2028, 0.144, 0.3563], ["O", 0.4015, 0.4494, 0.6406], ["O", 0.5522, 0.6643, 0.4609], ["O", 0.8282, 0.2937, 0.5638], ["O", 0.3282, 0.0026, 0.9298], ["O", 0.2926, 0.0647, 0.7085], ["O", 0.1482, 0.2137, 0.889], ["O", 0.387, 0.0818, 0.2238], ["Ga", 0.1977, 0.5818, 0.3977], ["Ga", 0.5946, 0.0928, 0.736], ["Ga", 0.1417, 0.0043, 0.4551], ["Ga", 0.7989, 0.6915, 0.71], ["O", 0.9221, 0.6429, 0.6164], ["O", 0.6837, 0.5145, 0.2395], ["O", 0.1453, 0.0894, 0.0913], ["O", 0.5436, 0.2862, 0.2464], ["O", 0.788, 0.9894, 0.1393], ["O", 0.5552, 0.4541, 0.8588], ["O", 0.1855, 0.5445, 0.2214], ["Ga", 0.4747, 0.3655, 0.7598], ["Ga", 0.1146, 0.6921, 0.8388], ["O", 0.533, 0.2419, 0.6806], ["O", 0.8057, 0.2918, 0.2578], ["Ga", 0.3945, 0.9854, 0.5962], ["Ga", 0.1605, 0.9619, 0.6928], ["Ga", 0.6849, 0.0321, 0.024], ["Ga", 0.0906, 0.2388, 0.0556], ["Ti", 0.8657, 0.2554, 0.4211], ["Ti", 0.5271, 0.7982, 0.722], ["O", 0.2518, 0.9306, 0.5445], ["O", 0.2138, 0.5584, 0.7982]]}, "run_times": ["r²SCAN and HSE06 on the channel's crystal in our DFT code (4 atoms): 11 s on 16 vCPUs (Intel Xeon).", "melt, quench and vibrations of the glass with PET-MAD, 6 runs (120 atoms): 1,070 to 3,274 s each on 4 vCPUs (AMD EPYC, Intel Xeon).", "r²SCAN relaxation of the glass in our DFT code, 6 runs (120 atoms): 166 to 704 s each on 16 vCPUs (AMD EPYC, Intel Xeon).", "levels of the glass in our DFT code, once with HSE06 and twice with dielectric-dependent PBE0, 6 runs (120 atoms): 421 to 1,448 s each on 16 vCPUs (AMD EPYC, Intel Xeon).", "melt and quench of the insulator on the channel with PET-MAD, 10 runs (302 atoms): 1,034 to 2,246 s each on 16 vCPUs (AMD EPYC, Intel Xeon).", "r²SCAN relaxation of the stack in our DFT code, 10 runs (392 atoms): 393 to 723 s each on 16 vCPUs (AMD EPYC, Intel Xeon)."]}